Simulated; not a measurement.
{"formula": "Rb3Np2PuSe6", "space_group": "C2/m", "property": "orbital make-up of the electronic states", "method": {"name": "r²SCAN+rVV10, with Löwdin's projections of the states", "program": "our DFT code", "known_error": "In our tests on 61 crystals, our DFT code and VASP agreed within 0.05 eV on a centre and 1 point on a share nine times in ten, but another choice of orbitals often changes a share by 10 to 60% of itself, and typically moves a centre by 0.1 eV, or by 0.3 for an early metal's d and 0.7 for a metal's p."}, "notes": ["Our DFT code projects the states on free atoms' orbitals, made orthogonal by Löwdin's method, and our own script averages over energy, so counts and shares are approximate.", "A shell's centre is the mean energy of the middle 80% of its filled states, over all its element's atoms, and its marks are the means around their 10% and 90% points. Its count includes its share of the bonds, so a formally empty shell has one too.", "Energies are from the valence-band top, and states are counted down to −12 eV, or −17 for Rb 4p, Np 6d, Pu 6d and Se 4p. A shell may have gaps between its marks, so its centre is a mean and needn't be a level. Weight in a distant band can pull a mark far out, and the centre too.", "In reality the 5f states of Np and Pu are much changed by spin–orbit coupling and by correlation, which are left out, so their figures are only a rough guide.", "The shares of the highest filled and the lowest empty state are means over any states that are degenerate with them. Those within 0.3 eV can differ, since a flatter band nearby can outweigh that state.", "The rest of the states lies in shells that aren't named, such as most elements' outer s, or in no orbital, as between the atoms. Most metals' empty p shells aren't projected on, so their neighbours' counts and shares take in part of that weight.", "The d shells of Np and Pu are wide enough to take in part of the neighbours' states, so their weight in the filled states can be too high.", "These states are calculated without spin–orbit coupling, which would split Rb 4p and Se 4p.", "The remaining notes are on the crystal's structure and ground state.", "A partly filled 5f shell has several states in r²SCAN, and a calculation can end in one that is up to 0.1 eV per atom above the lowest, with another gap and another ranking of the magnetic orders.", "The ground state's moments on neptunium and plutonium are the spins alone, without the orbital moments that spin–orbit coupling brings. The real moments on neptunium and plutonium, and their order, may be quite different, or they may vanish.", "r²SCAN puts the filled 5f levels of neptunium and plutonium too high and the empty ones too low, so the real gap may be much wider than r²SCAN's.", "r²SCAN+rVV10 can choose the wrong magnetic order, or give one to a crystal that really has none."], "structure": {"cell": {"a": 7.487, "b": 12.996, "c": 8.263, "beta": 107.54}, "sites": [["Rb", "2a", 0, 0, 0], ["Rb", "4g", 0, 0.3334, 0], ["Np", "4h", 0, 0.1669, 0.5], ["Pu", "2d", 0, 0.5, 0.5], ["Se", "4i", 0.2357, 0, 0.7014], ["Se", "8j", 0.233, 0.3331, 0.7007]], "relaxed_in": "r²SCAN+rVV10", "starting_structure": "a calculated one from the Alexandria database"}, "values": {"filled_shells": {"Rb 4p": {"electrons_per_atom": 6.0, "centre_eV": -11.63, "lower_mark_eV": -12.0, "upper_mark_eV": -11.4}, "Np 6d": {"electrons_per_atom": 1.9, "centre_eV": null, "lower_mark_eV": null, "upper_mark_eV": -2.2}, "Np 5f": {"electrons_per_atom": 4.2, "centre_eV": -0.53, "lower_mark_eV": -1.8, "upper_mark_eV": -0.2}, "Pu 6d": {"electrons_per_atom": 2.0, "centre_eV": null, "lower_mark_eV": null, "upper_mark_eV": -2.2}, "Pu 5f": {"electrons_per_atom": 5.3, "centre_eV": -0.85, "lower_mark_eV": -2.1, "upper_mark_eV": -0.3}, "Se 4p": {"electrons_per_atom": 4.7, "centre_eV": -2.67, "lower_mark_eV": -3.7, "upper_mark_eV": -1.9}}, "shares_within_0.3_eV_of_the_valence_band_top_percent": {"Np 5f": 72, "Se 4p": 13, "Pu 5f": 11, "Np 6d": 2, "Pu 6d": 1, "the rest": 2}, "shares_within_0.3_eV_of_the_conduction_band_bottom_percent": {"Pu 5f": 83, "Se 4p": 6, "Np 5f": 5, "Np 6d": 3, "the rest": 2}, "shares_of_the_highest_filled_state_percent": {"Np 5f": 64, "Se 4p": 21, "Pu 5f": 13, "Np 6d": 1, "the rest": 1}, "shares_of_the_lowest_empty_state_percent": {"Pu 5f": 86, "Np 6d": 4, "Se 4p": 4, "Np 5f": 2, "the rest": 3}, "other_spins_edge_below_the_valence_band_top_eV": 1.58, "other_spins_edge_above_the_conduction_band_bottom_eV": 0.82, "top_and_bottom_have_opposite_spins": false}, "ground_state": {"method": "r²SCAN+rVV10", "program": "our DFT code", "energy_above_hull_meV_per_atom": 0, "magnetic_order": "ferromagnetic"}, "notes_on_the_results": {"notes": ["Part of Np 6d lies far down, among the s bands, which pull its lower mark down to −12.7 eV, and can pull its centre too, which comes out at −4.05 eV, so neither is given as a value.", "Part of Pu 6d lies far down, among the s bands, which pull its lower mark down to −12.8 eV, and can pull its centre too, which comes out at −4.53 eV, so neither is given as a value.", "The highest energy at which Rb 4p holds most of the states is −11.22 eV, and the next band begins 6.80 eV above that."]}, "run_times": {"this_property": ["Our DFT code, r²SCAN+rVV10 single point with density of states (12 atoms, 100 k-points, 567-point k-mesh for the density of states, spin-polarised): 4.3 min on 16 vCPUs (Intel Xeon)."]}}